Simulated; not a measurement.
{"formula": "NaBiWTeO8", "space_group": "I-4", "property": "Bader charges", "method": {"name": "r²SCAN, with Bader's analysis of the density", "program": "our DFT code", "known_error": "In our tests on over 100 crystals, our DFT code's and VASP's mean charges of an element differed by 0.01 e in the median, and by about 0.3 e at most, in perchlorates, where our DFT code's match a calculation with all the electrons."}, "notes": ["Sites are numbered by element in the order of the structure's list, and are given only where an element's atoms differ by 0.05 e or more.", "A Bader charge is not an oxidation state: in a salt it's usually smaller, and in an alloy it also counts how the atoms share the space.", "Our own script averages the atoms' charges, and gives any maximum of the density on a bond between two like atoms of a non-metal or metalloid to those atoms.", "The values leave out spin–orbit coupling.", "The remaining notes are on the crystal's structure and ground state.", "With spin–orbit coupling a gap in r²SCAN is usually too narrow, so it needn't be nearer the real one than the gap without."], "values": {"mean_charges_e": {"Na": 0.91, "Bi": 2.16, "W": 3.0, "Te": 3.22, "O": -1.16}, "charges_of_unlike_sites_e": {"O1": -1.13, "O2": -1.19}, "mean_basin_volumes_Å3": {"Na": 8.2, "Bi": 16.3, "W": 10.1, "Te": 10.7, "O": 14.4}}, "structure": {"cell": {"a": 5.3, "c": 11.414}, "sites": [["Na", "2a", 0, 0, 0], ["Bi", "2c", 0, 0.5, 0.25], ["W", "2b", 0, 0, 0.5], ["Te", "2d", 0, 0.5, 0.75], ["O", "8g", 0.1501, 0.238, 0.413], ["O", "8g", 0.1637, 0.742, 0.8355]], "relaxed_in": "r²SCAN", "starting_structure": "a calculated one from the Open Quantum Materials Database"}, "ground_state": {"method": "r²SCAN", "program": "our DFT code", "energy_above_hull_meV_per_atom": 36, "magnetic_order": "none"}, "notes_on_the_results": {"notes": ["The remaining notes are on the crystal's structure and ground state.", "Without spin–orbit coupling, a wide gap in r²SCAN of an oxide of Bi is typically within about 10% of the measured edge of absorption."]}, "run_times": {"this_property": ["Our DFT code, r²SCAN single point with Bader charges (12 atoms, 245 k-points): 22 s on 4 vCPUs (Intel Xeon)."]}}